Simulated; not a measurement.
{"formula": "YPd", "space_group": "Pnma", "property": "relaxed structure and formation energy", "method": {"name": "r²SCAN", "program": "dft", "known_error": "On alloys and other crystals with few anions or none in our tests, it missed measured formation enthalpies by 0.05 eV per atom and volumes by 1.5% on average. Its competing phases and elements may have used any of our builds. Put on one zero, their energies agreed within 0.13 meV per atom in nine of ten, but about one magnetic run in fifty ended in another state."}, "notes": ["A learned potential took the relaxation's first steps, and DFT finished it. No distortion of lower symmetry was looked for, except any that an order of spins or orbitals brings, so the crystal may be unstable against one.", "The hull is built from a list of measured and predicted phases of these elements, in the same method. Most of those were relaxed by a learned potential and then loosely by DFT, which in a few left the potential's cell as it was.", "In our tests the cohesive energies of 22 transition metals missed by 0.4 eV per atom on average, and a compound carries its elements' errors in proportion.", "The states at the Fermi level are averaged over about 0.1 eV.", "The formation energy is relative to hcp Y (ferromagnetic in r²SCAN, unlike the real metal; the moments lower that metal by about 40 meV per Y atom) and fcc Pd (ferromagnetic in r²SCAN, unlike the real metal; the moments lower that metal by about 10 meV per Pd atom)."], "structure": {"cell": {"a": 7.005, "b": 4.594, "c": 5.533}, "sites": [["Y", "4c", 0.1843, 0.25, 0.1433], ["Pd", "4c", 0.0401, 0.25, 0.652]], "relaxed_in": "r²SCAN", "before_relaxation": {"source": "a calculated one from the Alexandria database", "space_group": "Pnma", "cell": {"a": 6.975, "b": 4.643, "c": 5.578}, "sites": [["Y", "4c", 0.183, 0.25, 0.143], ["Pd", "4c", 0.0409, 0.25, 0.6523]]}}, "values": {"formation_energy_eV_per_atom": -0.922, "energy_above_hull_meV_per_atom": 0, "cohesive_energy_eV_per_atom": 5.03, "band_gap_eV": 0.0, "states_at_fermi_level_per_eV_per_atom": 0.66, "unenhanced_sommerfeld_coefficient_mJ_per_K2_per_mol_of_atoms": 1.54, "density_g_per_cm3": 7.29, "volume_Å3_per_atom": 22.25, "magnetic_order": "none", "dimensions_of_bonding": 3, "is_polar": false, "nearest_neighbours_Å": {"Y–Pd": 2.9}, "neighbours": {"Y": "7 Pd at 2.90 to 3.00 Å and 8 Y (2 at 3.70, 4 at 3.71 and 2 at 3.80 Å)", "Pd": "7 Y at 2.90 to 3.00 Å and 2 Pd at 2.90 Å"}, "lowest_mixture_of_other_formulas": [{"formula": "Y5Pd4", "space_group": "Pnma", "share_of_atoms": 0.562, "formation_energy_eV_per_atom": -0.802, "structure_is_by_analogy": true}, {"formula": "Y3Pd4", "space_group": "R-3", "share_of_atoms": 0.438, "formation_energy_eV_per_atom": -0.933, "structure_is_from": "the Materials Project"}], "energy_above_that_mixture_meV_per_atom": -63}, "measured": ["Measured on YPd (phase not stated): formation enthalpy -190 kJ/mol, or -0.984 eV/atom (298 K, high temperature calorimetry).", "Measured on YPd (phase not stated): formation enthalpy -190 kJ/mol (298 K, high temperature calorimetry)."], "notes_on_the_results": {"notes": ["Another structure of this formula, one from the Materials Project in space group Cmcm, lies 1 meV per atom above the crystal, which counts as a tie, and has nearly the same volume.", "The relaxed crystal is itself among the listed phases, one built by analogy with a form of YPt.", "No lower state came from starting with parallel or opposed spins."]}, "run_times": {"relaxation_and_ground_state": ["The learned potential PET-MAD, first guess at the structure, which DFT may not use (8 atoms): 8 s on 4 vCPUs (AMD EPYC).", "r²SCAN single point, 10 runs (8 atoms): from 8 s (180 k-points, light settings) to 24 s (180 k-points, spin-polarised, light settings) on 4 vCPUs (Intel Xeon), summing to 2.6 min.", "r²SCAN single point, 2 runs (16 atoms, 96 k-points, spin-polarised, light settings): 13 s each on 16 vCPUs (AMD EPYC).", "r²SCAN relaxation (8 atoms, 240 k-points, 6 steps): 10 s on 16 vCPUs (AMD EPYC).", "r²SCAN single point with band energies (8 atoms, 240 k-points, bands at 230 k-points): 11 s on 16 vCPUs (AMD EPYC).", "Together these used 24 vCPU-minutes."]}}